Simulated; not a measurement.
{"formula": "Rh4Pt4In", "space_group": "I4/mmm", "property": "Bader charges", "method": {"name": "r²SCAN, with Bader's analysis of the density", "program": "our DFT code", "known_error": "In our tests on over 100 crystals, our DFT code's and VASP's mean charges of an element differed by 0.01 e in the median, and by about 0.3 e at most, in perchlorates, where our DFT code's match a calculation with all the electrons."}, "notes": ["A Bader charge is not an oxidation state: in a salt it's usually smaller, and in an alloy it also counts how the atoms share the space.", "Our own script averages the atoms' charges, and gives any maximum of the density on a bond between two like atoms of a non-metal or metalloid to those atoms.", "Electrons between the atoms, as in an electride, count as an atom's unless the density has a maximum there.", "The values leave out spin–orbit coupling."], "caution": "The crystal's structure or ground state is in some doubt; see the notes after the results.", "values": {"mean_charges_e": {"Rh": 0.03, "Pt": -0.28, "In": 1.0}, "mean_basin_volumes_Å3": {"Rh": 14.3, "Pt": 16.3, "In": 12.6}}, "structure": {"cell": {"a": 8.334, "c": 3.889}, "sites": [["Rh", "8h", 0.3322, 0.3322, 0], ["Pt", "8i", 0.3305, 0, 0], ["In", "2a", 0, 0, 0]], "relaxed_in": "r²SCAN", "starting_structure": "a calculated one from the Alexandria database"}, "ground_state": {"method": "r²SCAN", "program": "our DFT code", "energy_above_hull_meV_per_atom": 69, "magnetic_order": "ferromagnetic", "kind_of_order_is_decided_in_this_method": false}, "notes_on_the_results": {"notes": ["The remaining notes are on the crystal's structure and ground state.", "The magnetic order is undecided, since the lowest states are too close to rank with confidence. DFT often gives a metal weak moments that the real one lacks, so this one's may not be real."]}, "run_times": {"this_property": ["Our DFT code, r²SCAN single point with Bader charges (9 atoms, 648 k-points, spin-polarised): 3.2 min on 4 vCPUs (Intel Xeon)."]}}